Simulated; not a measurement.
{"material": "amorphous In₆₁Mg₂₄Ga₈W₇ oxide", "family": "amorphous oxide semiconductors", "design": {"base": "In", "second": "Ga", "second_percent": 8, "third": "Mg", "third_percent": 24, "fourth": "W", "fourth_percent": 7}, "nominal_atomic_percent": {"Ga": 3.22, "In": 24.55, "Mg": 9.66, "O": 59.76, "W": 2.82}, "method": "The learned potential PET-MAD-S 1.6 cooled 6 melts of about 101 atoms (starting temperature 3200 to 3400 K) at 70 to 75 K/ps, with its pressure corrected to DFT's, to 45% of their starting temperature, and then to 300 K in a few ps. r²SCAN+rVV10 then relaxed each glass's atoms and volume at 0 K. Springs kept the hot anions from pairing. So fast a quench leaves more disorder than a real glass has, and the composition may really crystallise or unmix. VASP then calculated the cells in r²SCAN+rVV10 at one k-point, without spin. A cell counts as relaxed if no force is over 0.15 eV/Å. A learned potential proposes how the ions follow a strain or a field, and directions in which it slides are pinned. That can leave one cell's modulus a fifth too high. The moduli are Voigt's averages, an upper bound. Neighbours are counted within 1.32 times the cation's usual distance to its three nearest anions, and their means are over the cations. The mean bond length averages each kind of bond's median. The formation energy is from the elements' crystals and molecules, whose runs had their own cutoff and k-meshes, with no correction. The electrons' responses are plain r²SCAN's. The spectrum is of independent electrons on a finer mesh, with the empty bands raised by HSE06's shift. Tauc's line is fitted where α is 30,000 to 200,000 per cm, and no gap is given where it ends well below the cells' lowest transitions. The index is at 633 nm, from ε∞ in a finite field, with that spectrum's dispersion.", "check_against_measurements": {"summary": "Against measurements on dense films and bulk glasses of oxides and oxynitrides, this method's mean error, and its root-mean-square error in a change, were: density 1% low and 5% (45 cases); Young's modulus 18% low and 21% (29 cases); index 1% high and 3% (34 cases); dielectric constant κ 3% low and 37% (76 cases); Tauc gap 13% low and 23% (31 cases, and 1 with no value). Over amorphous materials of all sorts, they were 1% high and 2% for 50 bond lengths, and 1% high and 13% for 53 coordination numbers. No formation energy or thermal conductivity was compared.", "properties": {"density": {"bar": "met", "least_change_taken_as_resolved": "12%"}, "Young's modulus": {"bar": "missed, with an error in a change of 21% (23% among films), against a bar of 11% and 64% for predicting no change", "least_change_taken_as_resolved": "26%"}, "refractive index": {"bar": "missed, with an error in a change of 4.1% among films, against a bar of 3.5% and 19% for predicting no change", "least_change_taken_as_resolved": "7%"}, "dielectric constant κ": {"bar": "missed, with an error in a change of 37% (45% among films), against a bar of 15% and 90% for predicting no change", "least_change_taken_as_resolved": "57%"}, "mean bond length": {"bar": "missed, with an error in a change of 2.7% among films, against a bar of 2% and 22% for predicting no change", "least_change_taken_as_resolved": "4%"}, "mean coordination number": {"bar": "missed, with an error in a change of 13% (15% among films), against a bar of 10% and 69% for predicting no change", "least_change_taken_as_resolved": "17%"}}}, "density_g_per_cm3": {"mean": 6.222, "standard_error": 0.036, "cells": 6}, "youngs_modulus_gpa": {"mean": 107.507, "standard_error": 2.785, "cells": 6}, "refractive_index": {"mean": 2.047, "standard_error": 0.007, "cells": 4}, "static_dielectric_constant": {"mean": 16.503, "standard_error": 0.657, "cells": 4}, "tauc_gap_ev": {"mean": 3.011, "standard_error": 0.035, "cells": 4}, "mean_coordination": {"mean": 5.398, "standard_error": 0.031, "cells": 6}, "mean_bond_length_angstrom": {"mean": 2.095, "standard_error": 0.002, "cells": 6}, "formation_energy_ev_per_atom": {"mean": -2.071, "standard_error": 0.005, "cells": 6}, "reuss_lower_bound_on_youngs_modulus_gpa": 88.891, "neighbours": {"Ga": {"O": {"number": 4.421, "median_distance_angstrom": 1.875}}, "In": {"O": {"number": 5.577, "median_distance_angstrom": 2.159}}, "Mg": {"O": {"number": 5.22, "median_distance_angstrom": 2.047}}, "O": {"Ga": {"number": 0.232, "median_distance_angstrom": 1.875}, "In": {"number": 2.296, "median_distance_angstrom": 2.159}, "Mg": {"number": 0.851, "median_distance_angstrom": 2.047}, "W": {"number": 0.26, "median_distance_angstrom": 1.879}}, "W": {"O": {"number": 5.529, "median_distance_angstrom": 1.879}}}, "spectrum": {"note": "Near and below the gap it includes the defect states that so fast a quench leaves.", "photon_energy_ev": [2.0, 2.5, 3.0, 3.5, 4.0, 4.5, 5.0, 5.5, 6.0], "epsilon_2": [0.0, 0.002, 0.064, 0.283, 0.767, 1.372, 2.174, 2.443, 2.601]}, "notes_on_the_results": {"remarks": ["HSE06's highest filled and lowest empty levels at Γ, which may be a defect's, lie 2.73, 2.85, 2.83, 2.61 eV apart in the cells. It puts the six levels on each side of the gap 1.07 eV further apart, on average, than r²SCAN does.", "Tauc's line is fitted to the cells' mean r²SCAN spectrum of independent electrons, raised by that much, where α is 30,000 to 200,000 cm⁻¹. α first reaches 10,000 cm⁻¹ at 3.30 eV and 100,000 cm⁻¹ at 4.30 eV.", "The cells' own indices are 2.050, 2.062, 2.028, 2.045, and those cells' mean density is 6.259 g/cm³."]}, "run_times": ["melt and quench on the learned potential PET-MAD-S 1.6 (with VASP's single points, to correct its pressure), 6 runs (98 to 102 atoms): 2,486 to 5,239 s each on 16 vCPUs (AMD EPYC, Intel Xeon).", "r²SCAN+rVV10 relaxation in VASP, 6 runs (98 to 102 atoms): 981 to 5,202 s each on 16 vCPUs (AMD EPYC, Intel Xeon).", "r²SCAN response to a field in VASP, 4 runs (100 to 102 atoms): 1,862 to 3,369 s each on 16 vCPUs (AMD EPYC, Intel Xeon).", "r²SCAN+rVV10 force constants in VASP, 4 runs (100 to 102 atoms): 1,329 to 1,929 s each on 16 vCPUs (AMD EPYC, Intel Xeon).", "r²SCAN+rVV10 elastic constants in VASP, 6 runs (98 to 102 atoms): 2,420 to 5,415 s each on 16 vCPUs (AMD EPYC, Intel Xeon).", "HSE06 levels in VASP, 4 runs (100 to 102 atoms): 356 to 481 s each on 16 vCPUs (AMD EPYC).", "r²SCAN optical spectrum in VASP, 4 runs (100 to 102 atoms): 1,469 to 2,412 s each on 16 vCPUs (AMD EPYC, Intel Xeon)."]}